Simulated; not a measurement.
{"formula": "Ca4Al6O12(SO4)", "space_group": "I-4", "property": "surface energy and band edges", "of": {"face": "(1 1 0)", "terminations": ["half a plane of O, with O at 0.20 Å and Ca at 0.77 Å beneath it as cut", "half a plane of O, with Al at 0.60 Å beneath it as cut"]}, "method": {"name": "r²SCAN on a slab", "program": "dft"}, "notes": ["The cut leaves half of one plane on each side, and a face that ends in a whole plane can have very different values.", "The cut breaks 5.8 Ca–O (2.29 to 2.64 Å), 3.3 Al–O (1.74 to 1.75 Å) and 0.8 S–O (1.48 Å) bonds per nm², for the two new faces together.", "The slab's two sides differ, so its energy and stress are their means, and any pair of numbers is in the order of the terminations.", "The slab is bare and stoichiometric. A learned potential (PET-OMat) chose its cut.", "The remaining notes are on the crystal's structure and ground state.", "The gap in r²SCAN is typically 20 to 30% too narrow, by our tests."], "caution": "Some of these results are doubtful; see the notes after them.", "values": {"mean_surface_energy_J_per_m2": null, "ionisation_energy_eV": null, "electron_affinity_eV": null}, "structure": {"cell": {"a": 9.232, "c": 9.31}, "sites": [["Ca", "8g", 0.2032, 0.2689, 0.0317], ["Al", "2a", 0, 0, 0], ["Al", "2b", 0, 0, 0.5], ["Al", "8g", 0.0131, 0.2489, 0.7458], ["S", "2c", 0, 0.5, 0.25], ["O", "8g", 0.0156, 0.3697, 0.1585], ["O", "8g", 0.0283, 0.841, 0.9057], ["O", "8g", 0.0701, 0.1474, 0.5978], ["O", "8g", 0.1477, 0.663, 0.7008]], "relaxed_in": "r²SCAN", "starting_structure": "a calculated one from the Alexandria database", "slab": {"atoms": 162, "thickness_A": 19.6, "surface_cell": {"a": 8.02, "b": 15.41, "gamma": 100.4}}}, "ground_state": {"method": "r²SCAN", "program": "dft", "energy_above_hull_meV_per_atom": 18, "magnetic_order": "none"}, "notes_on_the_results": {"notes": ["As cut, the slab has an electric field inside, from a polar cut or from charge that passes between its sides, and it wasn't relaxed. Another termination of this face needn't have one. Such a field tilts a slab's levels, and makes its energy depend on its thickness. So its figures are unreliable, and none is given as a value.", "The remaining notes are on the crystal's structure and ground state.", "Another structure of this formula, one from the Materials Project in space group Aem2, lies 8 meV per atom below the crystal."], "on_the_method": {"known_error": "None applies, since it gives no value."}}, "run_times": {"this_property": ["The learned potential PET-OMat, first guess at the structure, which DFT may not use (27 atoms): 14 s on 4 vCPUs (AMD EPYC).", "The learned potential PET-OMat, screening and relaxations of candidate slabs, 7 runs: from 2.6 min (at most 128 atoms, 1 face) to 14 min (at most 128 atoms, 12 faces) on 16 vCPUs, summing to 44 min.", "r²SCAN single point, 31 runs: from 11 s (27 atoms, 42 k-points) to 16 min (135 atoms, 35 k-points, cell with vacuum) on 16 vCPUs, summing to 1.9 h.", "r²SCAN single point, 5 runs (27 atoms): from 23 s (54 k-points) to 39 s (42 k-points) on 4 vCPUs (AMD EPYC), summing to 2.6 min.", "r²SCAN relaxation in a fixed cell, 2 runs (4 k-points, cell with vacuum): 74 s (81 atoms, 8 steps) and 3.1 min (135 atoms, 11 steps) on 16 vCPUs (AMD EPYC).", "r²SCAN single point with band energies (135 atoms, 6 k-points, bands at 17 k-points, cell with vacuum): 4.5 min on 16 vCPUs (AMD EPYC).", "r²SCAN single point with band energies, 2 runs (27 atoms, bands at 1 k-point): 10 s (16 k-points) and 13 s (3×3×3 k-mesh) on 4 vCPUs (AMD EPYC).", "HSE06 single point (27 atoms, 16 k-points): 14 s on 16 vCPUs (AMD EPYC).", "Together these used 45 vCPU-hours.", "These runs were for 9 cuts of its faces together."]}}